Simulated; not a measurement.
{"formula": "Rb8As2Se", "space_group": "Immm", "property": "band gap under pressure", "method": {"name": "r²SCAN+rVV10, from cells of slightly less and more volume with the shape and atoms relaxed, at 0 K", "program": "dft", "known_error": "In our tests of r²SCAN on nine mostly stiff crystals without moments, the gap's dE/d ln V was on average 1.0 eV from the measured one and its dE/dP 7 meV per GPa, though a soft crystal's error per GPa can be many times that."}, "caution": "Some of these results are doubtful; see the notes after them.", "structure": {"cell": {"a": 5.794, "b": 8.285, "c": 17.538}, "sites": [["Rb", "4g", 0, 0.2744, 0], ["Rb", "4i", 0, 0, 0.1836], ["Rb", "8l", 0, 0.2358, 0.3497], ["As", "4j", 0.5, 0, 0.3201], ["Se", "2b", 0, 0.5, 0.5]], "relaxed_in": "r²SCAN+rVV10", "starting_structure": "a calculated one from the Alexandria database"}, "values": {"gap_slope_with_pressure_meV_per_GPa": 122, "gap_slope_with_log_volume_eV": -1.8, "least_direct_gap_slope_with_log_volume_eV": -2.45, "hydrostatic_bulk_modulus_GPa": 14.7}, "ground_state": {"method": "r²SCAN+rVV10", "program": "dft", "energy_above_hull_meV_per_atom": 10, "band_gap_eV": 0.58, "magnetic_order": "none"}, "notes_on_the_results": {"notes": ["With 2% less and more volume (steps of 0.02 in ln V), and the shape and atoms relaxed, the pressure changes by +0.31 and −0.28 GPa, which is a bulk modulus of 14.7 GPa. Each 1% of volume changes a by 0.31%, b by 0.21% and c by 0.48%.", "The r²SCAN+rVV10 gap changes by +36 meV when squeezed and by −36 meV when stretched, so dE/d ln V is −1.80 eV and dE/dP is 122.3 meV per GPa.", "The least direct gap changes by +49 meV when squeezed and by −49 meV when stretched, so its dE/d ln V is −2.45 eV and its dE/dP is 166.4 meV per GPa.", "Its elastic constants didn't settle whether the structure is mechanically stable, and these results are for it with its symmetry kept.", "The remaining notes are on the crystal's structure and ground state.", "At its size, the gap in r²SCAN+rVV10 is typically 20 to 40% too narrow, by our tests, and can be under half the real one."]}, "run_times": {"this_property": ["r²SCAN+rVV10 relaxation in a fixed cell, 6 runs (11 atoms, 120 k-points): from 6 s (1 step) to 25 s (5 steps) on 16 vCPUs, summing to 74 s.", "r²SCAN+rVV10 single point with band energies, 3 runs (11 atoms, 72 k-points, bands at 27 k-points): 4 to 12 s each on 16 vCPUs, summing to 23 s.", "Together these used 26 vCPU-minutes."]}}